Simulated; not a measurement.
{"formula": "SbN2Se2", "space_group": "C2/m", "property": "Mössbauer parameters", "of": {"nucleus": "121Sb"}, "method": {"name": "r²SCAN+rVV10", "program": "dft", "known_error": "In our tests its isomer shifts missed 16 measured ones by 0.5 mm/s on average, and its quadrupole couplings missed 83 measured ones of various elements, three of them Sb's, by 10% in the median."}, "notes": ["The parameters are for atoms at rest. Velocities are for the γ ray of 37.13 keV. The coupling is eQVzz, for the ground level's tabulated quadrupole moment Q of −543 mb (Stone, IAEA, INDC(NDS)-0833, 2021).", "The isomer shift is against InSb, from the density at the nucleus by a straight line that is fitted to the measured shifts of 16 sites. In our tests that line put InSb itself at +0.47 mm/s, and not at zero. How well it ranks similar crystals hasn't been tested.", "Spin–orbit coupling is left out, which can move the gradients at and beside Sb. In our tests it moved some heavy elements' by next to nothing, and Bi's in Bi₂Se₃ by over half."], "structure": {"cell": {"a": 6.636, "b": 3.824, "c": 9.994, "beta": 82.52}, "sites": [["Sb", "2a", 0, 0, 0], ["N", "4i", 0.0557, 0, 0.5359], ["Se", "4i", 0.3661, 0, 0.8322]], "relaxed_in": "r²SCAN+rVV10", "starting_structure": "a calculated one from the Alexandria database"}, "values": {"sites": {"Sb": {"isomer_shift_mm_per_s": -3.75, "quadrupole_coupling_mm_per_s": -0.88, "Vzz_1e21_V_per_m2": 2.01, "asymmetry": 0.08, "Vzz_axis": "at 52° to its shortest bond (to Se)"}}}, "ground_state": {"method": "r²SCAN+rVV10", "program": "dft", "energy_above_hull_meV_per_atom": 59, "magnetic_order": "none"}, "notes_on_the_results": {"notes": ["By Löwdin's projections, Sb's valence shell holds 1.75 s and 2.53 p electrons, of which the p orbital along the axis of Vzz holds 0.82 electrons, and the two across it 0.85 each on average. These counts move charge from anions to cations, so they compare only between sites with like neighbours, and to about 0.03 electron. In our tests an imbalance of under 0.2 electron followed the gradient poorly. In a few test crystals an s electron was worth about −19 mm/s of shift, and a p electron +1."]}, "run_times": {"this_property": ["r²SCAN+rVV10 single point with electric field gradients, 2 runs (5 atoms): 10 s (3,087 k-points) and 17 s (1,600 k-points) on 16 vCPUs.", "r²SCAN+rVV10 single point (5 atoms, 676 k-points): 11 s on 16 vCPUs (Intel Xeon).", "Together these used 10 vCPU-minutes."]}}